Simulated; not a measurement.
{"formula": "KCdB3O6", "space_group": "C2/c", "property": "infrared spectrum", "method": {"name": "r²SCAN, from the harmonic vibrations at Γ and the Born charges", "program": "dft", "known_error": "In our tests of r²SCAN on 200 measured infrared and Raman lines of 41 crystals, half of the frequencies were within 1.6% and nine in ten within 7%, soft ones worst, but no intensity was compared with a measurement."}, "notes": ["By symmetry, the optical modes are 33Ag + 33Bg, seen in Raman spectra alone; and 32Au + 31Bu, seen in infrared spectra alone.", "Only a few kinds of bond are examined in naming a mode's motion, so it may also stretch others.", "The lines are at their harmonic, transverse frequencies. Stability away from Γ wasn't calculated. Intensities are areas, averaged over directions and for a mole of the formula as it's written. A relative one has the largest as 100, and is null where symmetry forbids the line. Brackets give the direction of the field that is absorbed. Only the main shares of the kinetic energy are given.", "The remaining notes are on the crystal's structure and ground state.", "The gap in r²SCAN is typically 20 to 30% too narrow, by our tests."], "caution": "Some of these results are doubtful; see the notes after them.", "structure": {"cell": {"a": 7.203, "b": 13.276, "c": 12.466, "beta": 106.78}, "sites": [["K", "8f", 0.0767, 0.2427, 0.1314], ["Cd", "8f", 0.0523, 0.426, 0.6226], ["B", "8f", 0.1233, 0.1928, 0.6262], ["B", "8f", 0.1562, 0.0789, 0.9118], ["B", "8f", 0.1717, 0.0113, 0.6561], ["O", "8f", 0.0294, 0.0018, 0.3799], ["O", "8f", 0.0774, 0.1752, 0.9119], ["O", "8f", 0.1521, 0.4333, 0.0615], ["O", "8f", 0.1999, 0.2833, 0.6277], ["O", "8f", 0.2105, 0.432, 0.8166], ["O", "8f", 0.2431, 0.1094, 0.6631]], "relaxed_in": "r²SCAN", "starting_structure": "a measured one from the Crystallography Open Database"}, "values": {"infrared_active_lines": 63, "strongest_line_cm-1": 1370, "its_intensity_km_per_mol": 1831, "total_intensity_km_per_mol": 8039, "highest_polar_longitudinal_frequency_cm-1": 1540, "lines": [{"frequency_cm-1": 14, "symmetry": "Bu (⊥ b)", "relative_intensity": 0, "raman_active": false, "kinetic_energy": "O 44%, Cd 26%, K 18%"}, {"frequency_cm-1": 48, "symmetry": "Bg", "relative_intensity": null, "raman_active": true, "kinetic_energy": "O 37%, Cd 34%, K 16%"}, {"frequency_cm-1": 53, "symmetry": "Ag", "relative_intensity": null, "raman_active": true, "kinetic_energy": "Cd 42%, O 34%"}, {"frequency_cm-1": 53, "symmetry": "Au (∥ b)", "relative_intensity": 0, "raman_active": false, "kinetic_energy": "Cd 41%, O 38%"}, {"frequency_cm-1": 65, "symmetry": "Bg", "relative_intensity": null, "raman_active": true, "kinetic_energy": "Cd 48%, O 29%"}, {"frequency_cm-1": 70, "symmetry": "Ag", "relative_intensity": null, "raman_active": true, "kinetic_energy": "O 34%, Cd 31%, K 24%"}, {"frequency_cm-1": 81, "symmetry": "Bu (⊥ b)", "relative_intensity": 0, "raman_active": false, "kinetic_energy": "O 55%, K 23%, Cd 16%"}, {"frequency_cm-1": 84, "symmetry": "Bu (⊥ b)", "relative_intensity": 0, "raman_active": false, "kinetic_energy": "O 41%, K 35%, Cd 22%"}, {"frequency_cm-1": 85, "symmetry": "Bg", "relative_intensity": null, "raman_active": true, "kinetic_energy": "Cd 51%, O 23%, K 20%"}, {"frequency_cm-1": 95, "symmetry": "Ag", "relative_intensity": null, "raman_active": true, "kinetic_energy": "Cd 55%, K 29%"}, {"frequency_cm-1": 97, "symmetry": "Bg", "relative_intensity": null, "raman_active": true, "kinetic_energy": "K 56%, O 27%"}, {"frequency_cm-1": 99, "symmetry": "Au (∥ b)", "relative_intensity": 0, "raman_active": false, "kinetic_energy": "O 41%, K 29%, Cd 22%"}, {"frequency_cm-1": 100, "symmetry": "Au (∥ b)", "relative_intensity": 0, "raman_active": false, "kinetic_energy": "Cd 46%, O 37%"}, {"frequency_cm-1": 101, "symmetry": "Ag", "relative_intensity": null, "raman_active": true, "kinetic_energy": "O 42%, K 37%"}, {"frequency_cm-1": 106, "symmetry": "Bg", "relative_intensity": null, "raman_active": true, "kinetic_energy": "K 55%, O 33%"}, {"frequency_cm-1": 106, "symmetry": "Bu (⊥ b)", "relative_intensity": 1, "raman_active": false, "kinetic_energy": "O 37%, Cd 30%, K 30%"}, {"frequency_cm-1": 109, "symmetry": "Ag", "relative_intensity": null, "raman_active": true, "kinetic_energy": "O 58%, K 21%"}, {"frequency_cm-1": 112, "symmetry": "Bu (⊥ b)", "relative_intensity": 3, "raman_active": false, "kinetic_energy": "O 47%, K 25%, Cd 17%"}, {"frequency_cm-1": 113, "symmetry": "Au (∥ b)", "relative_intensity": 0, "raman_active": false, "kinetic_energy": "O 46%, K 45%"}, {"frequency_cm-1": 124, "symmetry": "Ag", "relative_intensity": null, "raman_active": true, "kinetic_energy": "K 43%, O 40%"}, {"frequency_cm-1": 125, "symmetry": "Bg", "relative_intensity": null, "raman_active": true, "kinetic_energy": "Cd 43%, K 29%, O 24%"}, {"frequency_cm-1": 127, "symmetry": "Au (∥ b)", "relative_intensity": 0, "raman_active": false, "kinetic_energy": "K 64%, O 18%, Cd 15%"}, {"frequency_cm-1": 127, "symmetry": "Bu (⊥ b)", "relative_intensity": 0, "raman_active": false, "kinetic_energy": "K 74%, Cd 17%"}, {"frequency_cm-1": 130, "symmetry": "Bg", "relative_intensity": null, "raman_active": true, "kinetic_energy": "O 75%"}, {"frequency_cm-1": 132, "symmetry": "Au (∥ b)", "relative_intensity": 0, "raman_active": false, "kinetic_energy": "O 38%, K 34%, Cd 21%"}, {"frequency_cm-1": 135, "symmetry": "Bg", "relative_intensity": null, "raman_active": true, "kinetic_energy": "K 46%, O 41%"}, {"frequency_cm-1": 139, "symmetry": "Au (∥ b)", "relative_intensity": 0, "raman_active": false, "kinetic_energy": "O 46%, K 33%"}, {"frequency_cm-1": 140, "symmetry": "Bg", "relative_intensity": null, "raman_active": true, "kinetic_energy": "O 53%, K 25%"}, {"frequency_cm-1": 140, "symmetry": "Ag", "relative_intensity": null, "raman_active": true, "kinetic_energy": "O 42%, K 39%"}, {"frequency_cm-1": 143, "symmetry": "Bu (⊥ b)", "relative_intensity": 0, "raman_active": false, "kinetic_energy": "O 50%, K 43%"}, {"frequency_cm-1": 145, "symmetry": "Ag", "relative_intensity": null, "raman_active": true, "kinetic_energy": "K 56%, Cd 33%"}, {"frequency_cm-1": 150, "symmetry": "Bu (⊥ b)", "relative_intensity": 1, "raman_active": false, "kinetic_energy": "O 74%"}, {"frequency_cm-1": 153, "symmetry": "Au (∥ b)", "relative_intensity": 0, "raman_active": false, "kinetic_energy": "O 46%, K 40%"}, {"frequency_cm-1": 159, "symmetry": "Bg", "relative_intensity": null, "raman_active": true, "kinetic_energy": "O 82%", "motion": "bends B₃O₆ groups"}, {"frequency_cm-1": 160, "symmetry": "Ag", "relative_intensity": null, "raman_active": true, "kinetic_energy": "O 67%"}, {"frequency_cm-1": 160, "symmetry": "Au (∥ b)", "relative_intensity": 0, "raman_active": false, "kinetic_energy": "O 81%", "motion": "bends B₃O₆ groups"}, {"frequency_cm-1": 171, "symmetry": "Bg", "relative_intensity": null, "raman_active": true, "kinetic_energy": "O 47%, Cd 32%"}, {"frequency_cm-1": 173, "symmetry": "Bu (⊥ b)", "relative_intensity": 7, "raman_active": false, "kinetic_energy": "O 47%, Cd 36%"}, {"frequency_cm-1": 173, "symmetry": "Au (∥ b)", "relative_intensity": 0, "raman_active": false, "kinetic_energy": "O 48%, Cd 27%"}, {"frequency_cm-1": 175, "symmetry": "Ag", "relative_intensity": null, "raman_active": true, "kinetic_energy": "O 42%, Cd 34%, K 18%"}, {"frequency_cm-1": 186, "symmetry": "Bu (⊥ b)", "relative_intensity": 0, "raman_active": false, "kinetic_energy": "O 73%"}, {"frequency_cm-1": 191, "symmetry": "Ag", "relative_intensity": null, "raman_active": true, "kinetic_energy": "O 66%, Cd 20%"}, {"frequency_cm-1": 192, "symmetry": "Ag", "relative_intensity": null, "raman_active": true, "kinetic_energy": "O 70%, Cd 17%"}, {"frequency_cm-1": 193, "symmetry": "Bg", "relative_intensity": null, "raman_active": true, "kinetic_energy": "O 52%, Cd 28%"}, {"frequency_cm-1": 195, "symmetry": "Au (∥ b)", "relative_intensity": 5, "raman_active": false, "kinetic_energy": "O 56%, Cd 28%"}, {"frequency_cm-1": 219, "symmetry": "Bu (⊥ b)", "relative_intensity": 2, "raman_active": false, "kinetic_energy": "O 71%"}, {"frequency_cm-1": 224, "symmetry": "Ag", "relative_intensity": null, "raman_active": true, "kinetic_energy": "O 87%", "motion": "stretches Cd–O"}, {"frequency_cm-1": 226, "symmetry": "Au (∥ b)", "relative_intensity": 0, "raman_active": false, "kinetic_energy": "O 76%", "motion": "turns B₃O₆ groups"}, {"frequency_cm-1": 233, "symmetry": "Bg", "relative_intensity": null, "raman_active": true, "kinetic_energy": "O 76%"}, {"frequency_cm-1": 240, "symmetry": "Bu (⊥ b)", "relative_intensity": 8, "raman_active": false, "kinetic_energy": "O 81%", "motion": "stretches Cd–O"}, {"frequency_cm-1": 246, "symmetry": "Ag", "relative_intensity": null, "raman_active": true, "kinetic_energy": "O 80%, B 15%", "motion": "turns B₃O₆ groups"}, {"frequency_cm-1": 250, "symmetry": "Bg", "relative_intensity": null, "raman_active": true, "kinetic_energy": "O 92%"}, {"frequency_cm-1": 268, "symmetry": "Au (∥ b)", "relative_intensity": 0, "raman_active": false, "kinetic_energy": "O 90%", "motion": "stretches Cd–O"}, {"frequency_cm-1": 294, "symmetry": "Ag", "relative_intensity": null, "raman_active": true, "kinetic_energy": "O 94%", "motion": "bends B₃O₆ groups"}, {"frequency_cm-1": 302, "symmetry": "Au (∥ b)", "relative_intensity": 0, "raman_active": false, "kinetic_energy": "O 83%", "motion": "turns B₃O₆ groups"}, {"frequency_cm-1": 327, "symmetry": "Bg", "relative_intensity": null, "raman_active": true, "kinetic_energy": "O 86%", "motion": "stretches Cd–O"}, {"frequency_cm-1": 334, "symmetry": "Bu (⊥ b)", "relative_intensity": 0, "raman_active": false, "kinetic_energy": "O 85%", "motion": "turns B₃O₆ groups"}, {"frequency_cm-1": 414, "symmetry": "Bg", "relative_intensity": null, "raman_active": true, "kinetic_energy": "O 95%", "motion": "bends B₃O₆ groups"}, {"frequency_cm-1": 416, "symmetry": "Bu (⊥ b)", "relative_intensity": 3, "raman_active": false, "kinetic_energy": "O 95%", "motion": "bends B₃O₆ groups"}, {"frequency_cm-1": 420, "symmetry": "Ag", "relative_intensity": null, "raman_active": true, "kinetic_energy": "O 95%", "motion": "bends B₃O₆ groups"}, {"frequency_cm-1": 421, "symmetry": "Au (∥ b)", "relative_intensity": 0, "raman_active": false, "kinetic_energy": "O 95%", "motion": "bends B₃O₆ groups"}, {"frequency_cm-1": 435, "symmetry": "Bu (⊥ b)", "relative_intensity": 0, "raman_active": false, "kinetic_energy": "O 94%", "motion": "bends B₃O₆ groups"}, {"frequency_cm-1": 437, "symmetry": "Au (∥ b)", "relative_intensity": 3, "raman_active": false, "kinetic_energy": "O 93%", "motion": "bends B₃O₆ groups"}, {"frequency_cm-1": 437, "symmetry": "Bg", "relative_intensity": null, "raman_active": true, "kinetic_energy": "O 94%", "motion": "bends B₃O₆ groups"}, {"frequency_cm-1": 437, "symmetry": "Ag", "relative_intensity": null, "raman_active": true, "kinetic_energy": "O 94%", "motion": "bends B₃O₆ groups"}, {"frequency_cm-1": 489, "symmetry": "Bu (⊥ b)", "relative_intensity": 0, "raman_active": false, "kinetic_energy": "O 79%, B 20%", "motion": "bends B₃O₆ groups"}, {"frequency_cm-1": 492, "symmetry": "Bg", "relative_intensity": null, "raman_active": true, "kinetic_energy": "O 79%, B 19%", "motion": "bends B₃O₆ groups"}, {"frequency_cm-1": 495, "symmetry": "Au (∥ b)", "relative_intensity": 0, "raman_active": false, "kinetic_energy": "O 80%, B 19%", "motion": "bends B₃O₆ groups"}, {"frequency_cm-1": 500, "symmetry": "Ag", "relative_intensity": null, "raman_active": true, "kinetic_energy": "O 80%, B 19%", "motion": "bends B₃O₆ groups"}, {"frequency_cm-1": 500, "symmetry": "Bu (⊥ b)", "relative_intensity": 0, "raman_active": false, "kinetic_energy": "O 80%, B 19%", "motion": "bends B₃O₆ groups"}, {"frequency_cm-1": 503, "symmetry": "Au (∥ b)", "relative_intensity": 0, "raman_active": false, "kinetic_energy": "O 80%, B 18%", "motion": "bends B₃O₆ groups"}, {"frequency_cm-1": 506, "symmetry": "Bg", "relative_intensity": null, "raman_active": true, "kinetic_energy": "O 80%, B 18%", "motion": "bends B₃O₆ groups"}, {"frequency_cm-1": 509, "symmetry": "Ag", "relative_intensity": null, "raman_active": true, "kinetic_energy": "O 80%, B 18%", "motion": "bends B₃O₆ groups"}, {"frequency_cm-1": 607, "symmetry": "Bg", "relative_intensity": null, "raman_active": true, "kinetic_energy": "O 69%, B 31%", "motion": "bends B₃O₆ groups"}, {"frequency_cm-1": 610, "symmetry": "Bu (⊥ b)", "relative_intensity": 0, "raman_active": false, "kinetic_energy": "O 71%, B 29%", "motion": "bends B₃O₆ groups"}, {"frequency_cm-1": 613, "symmetry": "Ag", "relative_intensity": null, "raman_active": true, "kinetic_energy": "O 70%, B 30%", "motion": "bends B₃O₆ groups"}, {"frequency_cm-1": 615, "symmetry": "Au (∥ b)", "relative_intensity": 0, "raman_active": false, "kinetic_energy": "O 71%, B 29%", "motion": "bends B₃O₆ groups"}, {"frequency_cm-1": 647, "symmetry": "Bu (⊥ b)", "relative_intensity": 0, "raman_active": false, "kinetic_energy": "O 76%, B 24%", "motion": "bends B₃O₆ groups"}, {"frequency_cm-1": 652, "symmetry": "Au (∥ b)", "relative_intensity": 0, "raman_active": false, "kinetic_energy": "O 75%, B 24%", "motion": "bends B₃O₆ groups"}, {"frequency_cm-1": 655, "symmetry": "Bg", "relative_intensity": null, "raman_active": true, "kinetic_energy": "O 74%, B 26%", "motion": "bends B₃O₆ groups"}, {"frequency_cm-1": 658, "symmetry": "Ag", "relative_intensity": null, "raman_active": true, "kinetic_energy": "O 67%, B 33%", "motion": "bends B₃O₆ groups"}, {"frequency_cm-1": 675, "symmetry": "Ag", "relative_intensity": null, "raman_active": true, "kinetic_energy": "B 76%, O 24%", "motion": "bends B₃O₆ groups"}, {"frequency_cm-1": 683, "symmetry": "Bu (⊥ b)", "relative_intensity": 3, "raman_active": false, "kinetic_energy": "B 84%, O 16%", "motion": "bends B₃O₆ groups"}, {"frequency_cm-1": 693, "symmetry": "Bg", "relative_intensity": null, "raman_active": true, "kinetic_energy": "B 81%, O 19%", "motion": "bends B₃O₆ groups"}, {"frequency_cm-1": 694, "symmetry": "Au (∥ b)", "relative_intensity": 0, "raman_active": false, "kinetic_energy": "B 85%, O 15%", "motion": "bends B₃O₆ groups"}, {"frequency_cm-1": 699, "symmetry": "Bg", "relative_intensity": null, "raman_active": true, "kinetic_energy": "B 85%, O 15%", "motion": "bends B₃O₆ groups"}, {"frequency_cm-1": 701, "symmetry": "Au (∥ b)", "relative_intensity": 0, "raman_active": false, "kinetic_energy": "B 83%, O 17%", "motion": "bends B₃O₆ groups"}, {"frequency_cm-1": 705, "symmetry": "Ag", "relative_intensity": null, "raman_active": true, "kinetic_energy": "B 84%, O 15%", "motion": "bends B₃O₆ groups"}, {"frequency_cm-1": 714, "symmetry": "Bu (⊥ b)", "relative_intensity": 7, "raman_active": false, "kinetic_energy": "B 78%, O 22%", "motion": "bends B₃O₆ groups"}, {"frequency_cm-1": 718, "symmetry": "Bu (⊥ b)", "relative_intensity": 7, "raman_active": false, "kinetic_energy": "B 78%, O 22%", "motion": "bends B₃O₆ groups"}, {"frequency_cm-1": 745, "symmetry": "Bg", "relative_intensity": null, "raman_active": true, "kinetic_energy": "B 70%, O 30%", "motion": "bends B₃O₆ groups"}, {"frequency_cm-1": 752, "symmetry": "Au (∥ b)", "relative_intensity": 0, "raman_active": false, "kinetic_energy": "B 71%, O 29%", "motion": "bends B₃O₆ groups"}, {"frequency_cm-1": 757, "symmetry": "Ag", "relative_intensity": null, "raman_active": true, "kinetic_energy": "B 71%, O 28%", "motion": "bends B₃O₆ groups"}, {"frequency_cm-1": 777, "symmetry": "Bg", "relative_intensity": null, "raman_active": true, "kinetic_energy": "O 99%", "motion": "stretches B–O symmetrically"}, {"frequency_cm-1": 777, "symmetry": "Bu (⊥ b)", "relative_intensity": 0, "raman_active": false, "kinetic_energy": "O 99%", "motion": "stretches B–O symmetrically"}, {"frequency_cm-1": 778, "symmetry": "Au (∥ b)", "relative_intensity": 0, "raman_active": false, "kinetic_energy": "O 99%", "motion": "stretches B–O symmetrically"}, {"frequency_cm-1": 778, "symmetry": "Ag", "relative_intensity": null, "raman_active": true, "kinetic_energy": "O 100%", "motion": "stretches B–O symmetrically"}, {"frequency_cm-1": 973, "symmetry": "Bu (⊥ b)", "relative_intensity": 5, "raman_active": false, "kinetic_energy": "O 86%", "motion": "stretches B–O"}, {"frequency_cm-1": 975, "symmetry": "Au (∥ b)", "relative_intensity": 1, "raman_active": false, "kinetic_energy": "O 86%", "motion": "stretches B–O"}, {"frequency_cm-1": 975, "symmetry": "Bg", "relative_intensity": null, "raman_active": true, "kinetic_energy": "O 87%", "motion": "stretches B–O"}, {"frequency_cm-1": 976, "symmetry": "Ag", "relative_intensity": null, "raman_active": true, "kinetic_energy": "O 87%", "motion": "stretches B–O"}, {"frequency_cm-1": 976, "symmetry": "Bu (⊥ b)", "relative_intensity": 0, "raman_active": false, "kinetic_energy": "O 86%", "motion": "stretches B–O"}, {"frequency_cm-1": 978, "symmetry": "Bg", "relative_intensity": null, "raman_active": true, "kinetic_energy": "O 87%", "motion": "stretches B–O"}, {"frequency_cm-1": 979, "symmetry": "Au (∥ b)", "relative_intensity": 0, "raman_active": false, "kinetic_energy": "O 88%", "motion": "stretches B–O"}, {"frequency_cm-1": 980, "symmetry": "Ag", "relative_intensity": null, "raman_active": true, "kinetic_energy": "O 88%", "motion": "stretches B–O"}, {"frequency_cm-1": 1146, "symmetry": "Ag", "relative_intensity": null, "raman_active": true, "kinetic_energy": "B 53%, O 47%", "motion": "stretches B–O antisymmetrically"}, {"frequency_cm-1": 1146, "symmetry": "Bg", "relative_intensity": null, "raman_active": true, "kinetic_energy": "B 53%, O 47%", "motion": "stretches B–O antisymmetrically"}, {"frequency_cm-1": 1146, "symmetry": "Au (∥ b)", "relative_intensity": 0, "raman_active": false, "kinetic_energy": "B 53%, O 47%", "motion": "stretches B–O antisymmetrically"}, {"frequency_cm-1": 1146, "symmetry": "Bu (⊥ b)", "relative_intensity": 0, "raman_active": false, "kinetic_energy": "B 52%, O 48%", "motion": "stretches B–O antisymmetrically"}, {"frequency_cm-1": 1257, "symmetry": "Ag", "relative_intensity": null, "raman_active": true, "kinetic_energy": "B 67%, O 33%", "motion": "stretches B–O"}, {"frequency_cm-1": 1261, "symmetry": "Bu (⊥ b)", "relative_intensity": 55, "raman_active": false, "kinetic_energy": "B 67%, O 33%", "motion": "stretches B–O"}, {"frequency_cm-1": 1263, "symmetry": "Au (∥ b)", "relative_intensity": 10, "raman_active": false, "kinetic_energy": "B 67%, O 33%", "motion": "stretches B–O"}, {"frequency_cm-1": 1264, "symmetry": "Bg", "relative_intensity": null, "raman_active": true, "kinetic_energy": "B 67%, O 33%", "motion": "stretches B–O"}, {"frequency_cm-1": 1273, "symmetry": "Bu (⊥ b)", "relative_intensity": 28, "raman_active": false, "kinetic_energy": "B 66%, O 34%", "motion": "stretches B–O"}, {"frequency_cm-1": 1282, "symmetry": "Bg", "relative_intensity": null, "raman_active": true, "kinetic_energy": "B 67%, O 33%", "motion": "stretches B–O"}, {"frequency_cm-1": 1286, "symmetry": "Au (∥ b)", "relative_intensity": 82, "raman_active": false, "kinetic_energy": "B 67%, O 33%", "motion": "stretches B–O"}, {"frequency_cm-1": 1297, "symmetry": "Ag", "relative_intensity": null, "raman_active": true, "kinetic_energy": "B 67%, O 33%", "motion": "stretches B–O"}, {"frequency_cm-1": 1370, "symmetry": "Bu (⊥ b)", "relative_intensity": 100, "raman_active": false, "kinetic_energy": "B 73%, O 27%", "motion": "stretches B–O"}, {"frequency_cm-1": 1379, "symmetry": "Bg", "relative_intensity": null, "raman_active": true, "kinetic_energy": "B 73%, O 27%", "motion": "stretches B–O"}, {"frequency_cm-1": 1380, "symmetry": "Ag", "relative_intensity": null, "raman_active": true, "kinetic_energy": "B 72%, O 28%", "motion": "stretches B–O"}, {"frequency_cm-1": 1382, "symmetry": "Au (∥ b)", "relative_intensity": 32, "raman_active": false, "kinetic_energy": "B 72%, O 28%", "motion": "stretches B–O"}, {"frequency_cm-1": 1403, "symmetry": "Bu (⊥ b)", "relative_intensity": 5, "raman_active": false, "kinetic_energy": "B 72%, O 28%", "motion": "stretches B–O"}, {"frequency_cm-1": 1404, "symmetry": "Au (∥ b)", "relative_intensity": 54, "raman_active": false, "kinetic_energy": "B 73%, O 27%", "motion": "stretches B–O"}, {"frequency_cm-1": 1414, "symmetry": "Bg", "relative_intensity": null, "raman_active": true, "kinetic_energy": "B 72%, O 28%", "motion": "stretches B–O"}, {"frequency_cm-1": 1418, "symmetry": "Ag", "relative_intensity": null, "raman_active": true, "kinetic_energy": "B 72%, O 28%", "motion": "stretches B–O"}, {"frequency_cm-1": 1496, "symmetry": "Bu (⊥ b)", "relative_intensity": 0, "raman_active": false, "kinetic_energy": "B 75%, O 25%", "motion": "stretches B–O"}, {"frequency_cm-1": 1516, "symmetry": "Bg", "relative_intensity": null, "raman_active": true, "kinetic_energy": "B 75%, O 25%", "motion": "stretches B–O"}, {"frequency_cm-1": 1523, "symmetry": "Au (∥ b)", "relative_intensity": 4, "raman_active": false, "kinetic_energy": "B 74%, O 26%", "motion": "stretches B–O"}, {"frequency_cm-1": 1541, "symmetry": "Ag", "relative_intensity": null, "raman_active": true, "kinetic_energy": "B 75%, O 25%", "motion": "stretches B–O"}]}, "ground_state": {"method": "r²SCAN", "program": "dft", "energy_above_hull_meV_per_atom": 15, "magnetic_order": "none"}, "notes_on_the_results": {"notes": ["The second strongest line, at 1286 cm⁻¹, is 82% as strong as the strongest, so a small error could make them change places.", "The Born charges, as means over directions and each element's atoms, are 1.20 for K, 2.30 for Cd, 2.05 for B and −1.61 for O. A line's dipole needn't follow from the mean Born charges, since their principal values run from 0.62 to 3.31 for B and from −2.73 to −0.61 for O.", "The polar mode at 14 cm⁻¹ is so soft that a small error in the forces would move it far.", "The lowest vibration at Γ, at 14 cm⁻¹, is too near zero to tell whether the crystal would distort."]}, "run_times": {"this_property": ["r²SCAN DFPT Γ-point phonons, permittivity and Born charges with their ground state (44 atoms, 24 k-points, further k-points of its own for the field's response): 9 s on one H100 GPU."]}}